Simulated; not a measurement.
{"formula": "Sr2NiIrO6", "space_group": "P1", "property": "Bader charges", "method": {"name": "r²SCAN+U (U = 2.4 eV on Ni), with Bader's analysis of the density", "program": "our DFT code", "known_error": "In our tests on over 100 crystals, our DFT code's and VASP's mean charges of an element differed by 0.01 e in the median, and by about 0.3 e at most, in perchlorates, where our DFT code's match a calculation with all the electrons."}, "notes": ["A Bader charge is not an oxidation state: in a salt it's usually smaller, and in an alloy it also counts how the atoms share the space.", "Our own script averages the atoms' charges, and gives any maximum of the density on a bond between two like atoms of a non-metal or metalloid to those atoms.", "The values leave out spin–orbit coupling.", "The remaining notes are on the crystal's structure and ground state.", "The crystal's structure is within 0.1 Å of space group C2/m.", "With spin–orbit coupling a gap in r²SCAN+U is usually too narrow, so it needn't be nearer the real one than the gap without.", "The magnetic orders were compared without spin–orbit coupling, which is strong on Ir, and can change which is lowest.", "r²SCAN+U can choose the wrong magnetic order, or give one to a crystal that really has none."], "caution": "The crystal's structure or ground state is in some doubt; see the notes after the results.", "values": {"mean_charges_e": {"Sr": 1.64, "Ni": 1.41, "Ir": 2.24, "O": -1.15}, "mean_basin_volumes_Å3": {"Sr": 15.5, "Ni": 8.3, "Ir": 10.2, "O": 12.0}}, "structure": {"cell": {"a": 5.537, "b": 5.543, "c": 5.554, "alpha": 60.86, "beta": 60.31, "gamma": 60.15}, "sites": [["Sr", "1a", 0, 0, 0], ["Sr", "1a", 0.4992, 0.506, 0.4954], ["Ni", "1a", 0.7492, 0.7511, 0.7495], ["Ir", "1a", 0.2497, 0.2521, 0.2484], ["O", "1a", 0.0096, 0.4417, 0.5451], ["O", "1a", 0.0411, 0.9766, 0.4595], ["O", "1a", 0.464, 0.5241, 0.0306], ["O", "1a", 0.4888, 0.0704, 0.9456], ["O", "1a", 0.5244, 0.9859, 0.4587], ["O", "1a", 0.9676, 0.5239, 0.0448]], "relaxed_in": "r²SCAN+U (U = 2.4 eV on Ni)", "starting_structure": "a calculated one from the Materials Project"}, "ground_state": {"method": "r²SCAN+U", "program": "our DFT code", "energy_above_hull_meV_per_atom": 0, "magnetic_order": "antiferromagnetic"}, "notes_on_the_results": {"notes": ["The remaining notes are on the crystal's structure and ground state.", "The crystal's relaxation began in space group I4/m with 10 atoms in the primitive cell, and didn't keep that symmetry.", "The crystal has moments on Ir, which has no U, and in our tests on such compounds the gap in r²SCAN+U was typically a third of HSE06's."]}, "run_times": {"this_property": ["Our DFT code, r²SCAN+U single point with Bader charges (20 atoms, 256 k-points, spin-polarised): 4.0 min on 16 vCPUs (AMD EPYC)."]}}